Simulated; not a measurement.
{"property": "core-level binding energies and their shifts (XPS)", "surface": "bare RuAl(110)", "species": "NH2 (amino radical), adsorbed whole. Its N is bonded to 2 Ru of the surface.", "structure_from": "r²SCAN+rVV10 in our DFT code relaxed it, after a search with a learned potential. It's the lowest structure found in which the adsorbate stays whole, and its reactions, which may lead lower, weren't searched for. In that functional it lies at -3.21 eV from the clean slab and the free adsorbate.", "series": ["Core levels after adsorption of NHx on bare RuAl(110), changing the number of H", "Core levels after adsorption of the radicals CH3, NH2, OH and F on bare RuAl(110), changing the element", "Core levels after adsorption of NH2 on bare silicides and aluminides, changing the compound"], "slab": "The slab was cut from the bulk crystal, with 4 atomic layers. The lowest 2 are held at the bulk's places. Here its cell has 32 Ru, 32 Al, N and 2 H in all, on 1.00 nm², which makes 1.00 of the added species per nm².", "definition": "A binding energy is the energy that takes one electron out of that atom's core shell, with the other electrons relaxed and the nuclei held, as in the main line of an X-ray photoelectron spectrum (XPS). It counts from the Fermi level. For a shift from a gas, the clean face's work function is added. A shift is this line less the other, so that a positive one is a higher binding energy. Its initial-state part is the change in the depth of the shell's Kohn–Sham level without a hole, and its final-state part is the rest, which is negative where the hole is better screened. Satellites, multiplets and vibrations are left out.", "method": "Plane-wave PAW DFT in VASP 6.6.1, in r²SCAN, RPBE and PBEsol, all on that one structure, with a cutoff of 450 eV, real-space projectors, Gaussian smearing of 0.15 eV, a Γ-centred 3×3 mesh, and the Coulomb kernel cut off across the vacuum. The PAW files are Ru, Al_GW, N_GW and H. Each energy is the difference of two self-consistent total energies, with and without the hole (ΔSCF). The hole is spherical and has no spin, and the rest of the core is frozen. The runs have no spin. The electron goes to the Fermi level. Our own classical correction, for a charge and its mirror image with the calculated dipole, takes out the repulsion of the hole's periodic images. Charges are Bader's, from critic2, and count the hole's own. They're only a rough guide to a shift, since a hole makes its atom's basin swell, and the border between two atoms of one element moves easily. So a species' gain of Bader electrons overstates what the hole draws from the slab, most of all where its atom is bonded to the surface. A bond here is a distance within about 0.4 Å of the sum of two covalent radii.", "scale": "The calculation gives only differences, so each functional is made to match one measured line of each element, which no shift depends on: N 1s at 405.52 eV in NH3 gas (as given by Jana and Herbert, 2023); Ru 3d5/2 at 280 eV from the Fermi level in ruthenium (as given by the X-Ray Data Booklet); Al 2p3/2 at 72.7 eV from the Fermi level in aluminium (as given by Preobrajenski et al., 2021).", "known_errors": "Our lab check was on faces of metals, clean and with atoms or small molecules. r²SCAN missed 19 measured shifts of the substrate's own top atoms by 0.07 eV on average, or 20% of their mean size (RPBE by 0.06 eV and PBEsol by 0.06 eV), and by 0.1 at most, and had the right sign in 15 of the 15 of 0.2 eV or more. It missed 34 binding energies by 0.20 eV on average, or 0.05% (RPBE by 0.26 eV and PBEsol by 0.27 eV), and by 0.7 at most. In a change of those from one species or surface to another it missed by 0.29 eV, or 23% of the changes' mean size. That met our own marks. It had no case like this one, with such a species on this sort of substrate, so these values' errors may be larger. The scale of Ru and Al is set in a metallic crystal, and carries over to other materials less well. On such scales r²SCAN's binding energies of gases were off from measurements by -0.1 to +0.1 eV for Sn, -1.2 to -0.3 eV for Ti, -1.1 to -0.3 eV for Cr, +0.3 to +0.4 eV for Fe and +0.2 to +0.9 eV for Co (at most 0.3%), and no other element was tested. A distance between such a line and another element's has that error too, and shifts between like compounds should be surer. On the molecules by which we chose the PAW files, r²SCAN's shifts differed on average from those of all-electron PySCF, whose whole core relaxes, by 0.04 eV for N (1%; 8 molecules; 0.02 eV in the final-state part alone), 0.34 eV for Ru (5%; 3 molecules; 0.07 eV in the final-state part alone) and 0.15 eV for Al (6%; 6 molecules; 0.09 eV in the final-state part alone). In tests on Al, Cu or Ru, a line moved by 0.02 eV on average and 0.07 at most with the holes twice as far apart, at the same coverage (6 holes, in PBEsol); by 0.01 eV on average and 0.02 at most with a finer k-mesh (6 holes, in PBEsol); by 0.04 eV on average and 0.14 at most with a cutoff of 600 eV and exact projectors (6 holes, in r²SCAN). At the top of a tall species the holes' distance moved one by 0.11 eV. No thicker slab of a metal was tested. No shift of a surface species from a free molecule was checked against measurements, and such a one also has the error of the face's vacuum level. The lines are for this coverage, and include the field of the species in the other cells. In three PBEsol tests outside metals, a quarter of the coverage moved a line by 0.14 to 0.37 eV, or 14 to 27% of the species' change to the vacuum level. A line also depends on its structure: bonds 0.02 Å shorter moved one molecule's Hf 4f by 0.22 eV.", "substrate": {"about": "Its own lines are of a hole in a supercell of 128 atoms of the bulk crystal, at the slab's calculated lattice. The scales' crystals have lattices of their own, so even a pure metal's line can differ a little from the one that sets its scale.", "binding_energy_eV": {"Ru 3d5/2": {"r²SCAN": 278.67, "RPBE": 278.71, "PBEsol": 278.68}, "Al 2p3/2": {"r²SCAN": 71.62, "RPBE": 71.71, "PBEsol": 71.67}}, "clean_face's_work_function_eV": {"r²SCAN": 4.75, "RPBE": 4.58, "PBEsol": 4.8}, "work_function_with_the_species_in_r²SCAN_eV": 4.35}, "lines": [{"line": "N 1s", "atom": "N1", "which_is": "N in NH2, bonded to 2 H, and to 2 Ru of the surface", "atoms_like_it_with_itself": 1, "bond_lengths_ang": {"H": [1.01, 1.02], "surface Ru": [2.09, 2.09]}, "height_over_the_clean_face's_outermost_heavy_atom_ang": 1.7, "binding_energy_eV": {"r²SCAN": 398.37, "RPBE": 398.43, "PBEsol": 398.52}, "shifts": [{"from": "free NH3's N bonded to 3 H", "eV": {"r²SCAN": -2.4, "RPBE": -2.51, "PBEsol": -2.2}, "initial-state_part_in_r²SCAN_eV": 2.17, "final-state_part_in_r²SCAN_eV": -4.57}], "in_r²SCAN": {"bader_charge_without_and_with_the_hole_e": [-1.17, -1.27], "species'_gain_of_bader_electrons_with_the_hole": 0.6, "correction_for_the_hole's_images_already_included_eV": -0.01}}, {"line": "Ru 3d5/2", "atom": "Ru2", "which_is": "surface Ru bonded to 6 Al and 4 Ru, and to N of the species", "atoms_like_it_with_itself": 2, "bond_lengths_ang": {"Al": [2.59, 2.59, 2.63, 2.63, 2.64, 2.75], "Ru": [2.87, 2.97, 3.09, 3.09], "species N": [2.09]}, "height_over_the_clean_face's_outermost_heavy_atom_ang": 0.2, "binding_energy_eV": {"r²SCAN": 279.06, "RPBE": 279.05, "PBEsol": 279.03}, "shifts": [{"from": "the substrate's own line", "eV": {"r²SCAN": 0.39, "RPBE": 0.34, "PBEsol": 0.35}, "initial-state_part_in_r²SCAN_eV": 0.52, "final-state_part_in_r²SCAN_eV": -0.13}], "in_r²SCAN": {"bader_charge_without_and_with_the_hole_e": [-1.3, -1.22], "correction_for_the_hole's_images_already_included_eV": 0.0}}], "agreement_of_the_functionals": {"shifts_whose_sign_they_agree_on": 2, "shifts_whose_sign_they_disagree_on": 0, "their_mean_span": "0.18 eV, or 13% of the shifts' mean size"}, "clean_face's_top_atoms'_binding_energies_in_r²SCAN_eV": ["Ru bonded to 6 Al and 4 Ru, 0.0 Å deep: 278.53", "Ru bonded to 8 Al and 6 Ru, 2.1 Å deep: 278.81"], "structure": {"about": "In Å, with z along the outward normal. The atoms with lines are numbered, and the rest of the species and the slab's nearest atoms follow.", "cell_ang": [[11.907, 0.0, 0.0], [-5.954, 8.42, 0.0], [0.0, 0.0, 19.0]], "atoms": ["N1 0.00 0.00 0.00", "Ru2 1.44 0.00 -1.52", "H -0.01 -0.81 0.61", "H 0.01 0.81 0.61", "Ru -1.44 0.00 -1.52", "Al 2.95 -2.10 -1.69", "Al 2.95 2.10 -1.69", "Al 0.00 0.00 -3.72", "Al 0.00 -2.19 -1.78", "Al 0.00 2.19 -1.78", "Al 2.98 0.00 -3.80", "Ru 4.40 0.00 -1.68", "Ru 1.49 -2.10 -3.79", "Ru 1.49 2.10 -3.79"]}, "run_times": ["the ground state of a slab in VASP, in PBEsol and then RPBE and then r²SCAN (67 atoms): 732 s on 16 vCPUs (AMD EPYC).", "a core hole of a slab in VASP, in PBEsol and then RPBE and then r²SCAN, 2 runs (67 atoms): 762 to 988 s each on 16 vCPUs (AMD EPYC)."]}